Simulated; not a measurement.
{"formula": "FeGeMoO6", "space_group": "P4_2nm", "property": "effective masses", "method": {"name": "r²SCAN+U without spin–orbit coupling or phonons, as the bare bands' conductivity masses, averaged over each edge's carriers at 300 K", "program": "The DFT code and BoltzTraP2 26.3.1"}, "notes": ["A carrier's mass is the harmonic mean over directions.", "The distance to the next band is the least at one k-point, among the states within 0.1 eV of the edge.", "The moments are held in their order, which a real crystal may have lost at 300 K. Another order, even of nearly the same energy, can halve or double a heavy mass.", "These masses can depend strongly on the U, and with the same U two codes differed by a quarter in one of our tests. Real carriers in such a crystal may hop as small polarons, which are left out.", "The remaining notes are on the crystal's structure and ground state.", "The gap in r²SCAN+U may be too narrow, but a U on Mo or W can also open a gap in a crystal that is really a metal.", "r²SCAN+U can choose the wrong magnetic order, or give one to a crystal that really has none."], "caution": "Some of these results are doubtful; see the notes after them.", "structure": {"cell": {"a": 4.528, "c": 9.044}, "sites": [["Fe", "2a", 0, 0, 0], ["Ge", "2a", 0, 0, 0.3373], ["Mo", "2a", 0, 0, 0.6698], ["O", "4c", 0.1897, 0.1897, 0.4991], ["O", "4c", 0.1987, 0.1987, 0.1801], ["O", "4c", 0.2066, 0.2066, 0.836]], "relaxed_in": "r²SCAN+U (U = 2.5 eV on Fe and 2.7 eV on Mo)", "starting_structure": "a calculated one from the Alexandria database"}, "values": {"electron_mass_mₑ": 5.2, "electron_masses_by_direction_mₑ": {"in the ab plane": 3.8, "along c": 21}, "electron_density_of_states_mass_mₑ": 8.7, "effective_density_of_conduction_states_at_300_K_per_cm3": 6.4e+20, "distance_to_the_next_conduction_band_of_its_spin_eV": 0.0, "hole_mass_mₑ": 5.7, "hole_masses_by_direction_mₑ": {"in the ab plane": 4.0, "along c": 48}, "hole_density_of_states_mass_mₑ": 9.7, "effective_density_of_valence_states_at_300_K_per_cm3": 7.6e+20, "distance_to_the_next_valence_band_of_its_spin_eV": 0.0}, "ground_state": {"method": "r²SCAN+U", "program": "dft", "energy_above_hull_meV_per_atom": 13, "magnetic_order": "antiferromagnetic"}, "notes_on_the_results": {"notes": ["The magnetic cell is twice as large as the crystal's primitive cell. That folds the bands, so the next band can be the same one, brought from another wavevector."], "on_the_method": {"known_error": "We have no test on magnets or on bands as narrow as its electrons' and holes', whose masses depend strongly on the functional and the U, and whose real carriers often hop as small polarons."}}, "run_times": {"this_property": ["r²SCAN+U single point with band energies, 6 runs (36 atoms, 100 k-points, spin-polarised): from 27 s (bands at 1 k-point) to 4.9 min (bands at 320 k-points) on 16 vCPUs, summing to 15 min.", "BoltzTraP2, band interpolation and Boltzmann transport (36 atoms, 24 bands, 145 irreducible k-points): 7 s on 4 vCPUs (Intel Xeon).", "Together these used 4.1 vCPU-hours."]}}